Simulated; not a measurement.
{"material": "amorphous SiO₂/largely crystalline HfO₂ with an oxide layer of 50% Lu and 50% Sr", "family": "dipole layers between amorphous silica and largely crystalline hafnia", "design": {"dopant": "Sr", "codopant": "Lu", "share": 50}, "added_cations_1e14_per_cm2": {"Lu": 3.63, "Sr": 3.63}, "method": "Learned potentials made this structure. NEP89 quenched the two films, and PET-MAD relaxed them, and then, with every mass set to 25 u, melted the middle of the stack at 5000 K, held it at 3200 K for 4.5 ps, cooled it to 1400 K in 9 ps and then to 100 K, and relaxed it. r²SCAN at 500 eV (PAW, Γ point, dipole correction) then relaxed it for up to 12 steps, towards 0.12 eV/Å. Atoms tagged 0 stayed where the potentials put them, and those tagged 2 moved as one body. The undoped stacks' and crystalline oxides' values were calculated beforehand in the DFT code, with the same PAW files. A threshold shift is the vacuum step of a blank, which is the same stack with a layer of HfO₂, less this stack's.", "check_against_measurements": "This method missed its check: for six elements, differences between mean shifts were 0.32 V off, where 0.25 was allowed and predicting no change gives 0.44. That supports a large change's direction, and not its size. The other quantities are unchecked. No measured shift was compared for Lu. Measured with Sr alone, in other stacks: the most negative of five caps of unknown dose (Kirsch et al., Applied Physics Letters, 2008), whose shifts were 0.25 to 0.6 V in size (Sivasubramani et al., VLSI Symposium 2007).", "limits": "There is no silicon channel, gate metal or fixed charge, and the layer was put at the interface by hand. The potentials have no explicit long-range electrostatics. PET-MAD's energies favour large dipoles more than r²SCAN's do, so it probably exaggerates differences between layers. The slab's free faces can set its gap. The melt's height is fixed by an assumed volume for each oxide, which the added thickness mostly repeats.", "note": "This is one small glass. Its step scatters from glass to glass by 0.6 to 1.2 V, depending on the layer, so only the mean of many is a prediction. A state's shares are as the DFT code divides it among the atoms, and another division would give other shares.", "zero_of_the_shifts": "The blank only adds HfO₂ to HfO₂, which should shift nothing, yet its vacuum step lies 0.26 ± 0.05 V from that of the stack with no layer, for an unknown cause. So the zero of these shifts is unsure by about that much, and those from the blank were mostly more negative than the measured ones.", "threshold_shift_of_all_cells_V": {"mean": -0.801, "standard_error": 0.08, "cells": 128, "mean_from_the_stack_with_no_layer": -0.537}, "r2SCAN": {"vacuum_step_hafnia_less_silica_eV": -0.437, "slab_gap_eV": 3.873, "highest_filled_state_shares": {"O": 0.96, "Si": 0.0, "Hf": 0.04, "Sr": 0.0, "Lu": 0.0}, "lowest_empty_state_shares": {"O": 0.39, "Si": 0.0, "Hf": 0.58, "Sr": 0.01, "Lu": 0.02}, "threshold_shift_V": -0.514, "largest_force_left_eV_per_angstrom": 0.086, "dopants": {"Lu": {"effective_coordination_number": 5.52, "oxygen_bond_angstrom": 2.247, "share_of_its_oxygens_on_Si": 0.28, "share_of_its_oxygens_on_Hf": 0.78}, "Sr": {"effective_coordination_number": 5.77, "oxygen_bond_angstrom": 2.522, "share_of_its_oxygens_on_Si": 0.7, "share_of_its_oxygens_on_Hf": 0.45}}, "Si_O_Si_bridges": 42, "oxygens_on_one_Si": 12, "O_O_bonds": 0}, "structure_from_the_learned_potentials": {"cell_angstrom": [10.5, 10.5, 29.0], "elements": "O O O O Si O O Si O O O Si O O Si O O Si O O O O O O O O O O Si O Si O Si O O Si O Si O O O O Si O Si O O Si O O Si Si Si O O Si O O O O O Si Si O Si Si O Si Si Si O O O O O O O O O O Hf Hf Hf Hf Hf O Hf O O Hf Hf O O O O O O O O Hf O O O Hf Hf O Hf O O Hf Hf O Hf O O Hf O O O O O O Hf O O Hf Hf Hf O O Hf Hf Hf O Hf O O O O O O O O O O Sr O Sr Lu O Lu O Lu O O Sr O O Lu O Sr O", "tags": "010000101011000010001100101101100111011101101010101010001111111000110110212121212221211122121222221122121221111222212111122112112111222211111221111111111111111111", "positions_angstrom": [[1.927, 1.31, 7.704], [6.386, 3.113, 15.431], [3.949, 4.829, 5.933], [0.362, 1.265, 5.583], [1.901, 1.433, 6.071], [4.692, 8.739, 5.449], [7.087, 7.87, 11.167], [2.369, 4.428, 6.063], [2.542, 4.484, 16.221], [0.579, 6.617, 7.507], [9.293, 5.639, 11.782], [5.362, 4.538, 11.942], [9.398, 4.539, 7.284], [5.057, 4.369, 8.134], [8.849, 8.543, 6.128], [2.846, 0.21, 5.557], [9.97, 7.642, 10.032], [0.757, 1.27, 8.82], [10.086, 7.746, 5.407], [2.122, 8.178, 5.928], [8.948, 9.218, 12.373], [1.202, 6.584, 11.748], [7.41, 8.107, 5.496], [7.438, 3.297, 8.509], [5.949, 3.688, 10.679], [5.612, 6.641, 6.742], [5.02, 7.788, 9.45], [2.91, 6.992, 13.823], [5.364, 5.053, 6.703], [0.084, 3.114, 14.577], [3.579, 2.373, 13.017], [6.166, 9.104, 7.567], [8.04, 3.655, 7.032], [1.964, 2.154, 12.976], [0.163, 5.131, 9.647], [9.722, 8.899, 9.013], [9.86, 1.13, 8.016], [10.21, 9.734, 13.368], [4.413, 1.197, 12.206], [0.754, 2.124, 10.105], [2.357, 2.89, 5.509], [8.468, 9.705, 9.76], [7.296, 3.81, 14.229], [6.804, 4.389, 6.222], [0.798, 1.749, 14.084], [1.598, 4.3, 7.518], [4.811, 9.101, 12.574], [5.981, 8.136, 6.259], [6.79, 10.483, 11.678], [1.528, 5.65, 5.308], [5.102, 10.333, 11.59], [9.491, 1.085, 6.429], [6.302, 4.252, 9.198], [8.904, 10.156, 5.977], [3.611, 9.394, 7.755], [0.962, 7.053, 5.989], [3.989, 3.818, 12.366], [0.524, 9.879, 9.042], [1.022, 8.861, 13.051], [10.245, 0.854, 13.078], [6.805, 5.792, 9.49], [7.845, 9.323, 11.165], [6.019, 6.929, 10.354], [8.875, 8.168, 7.703], [4.966, 9.235, 8.646], [0.256, 5.11, 8.022], [5.163, 6.114, 11.515], [10.378, 6.291, 10.804], [3.306, 9.262, 6.155], [1.431, 7.24, 13.225], [4.916, 10.256, 9.94], [8.444, 2.309, 6.209], [2.57, 6.517, 23.63], [3.201, 7.351, 18.323], [2.566, 1.267, 23.633], [2.58, 10.484, 20.022], [6.068, 8.957, 23.688], [5.921, 0.157, 15.754], [4.315, 1.307, 21.678], [0.839, 5.722, 17.61], [9.569, 5.146, 22.158], [4.318, 2.56, 23.263], [0.819, 7.809, 23.26], [2.197, 4.242, 18.302], [7.817, 7.81, 23.26], [9.646, 10.49, 20.047], [10.041, 6.636, 18.742], [9.205, 2.417, 19.621], [7.817, 1.31, 21.678], [0.818, 2.559, 23.261], [0.6, 1.527, 19.476], [2.569, 8.957, 23.692], [6.745, 7.898, 15.395], [0.82, 4.031, 21.872], [0.814, 1.308, 21.676], [2.568, 3.708, 23.69], [9.567, 6.514, 23.63], [7.815, 6.559, 21.676], [1.379, 8.62, 16.679], [4.185, 1.102, 19.379], [6.066, 6.516, 23.63], [9.568, 3.705, 23.684], [0.835, 0.22, 18.027], [2.57, 10.396, 22.164], [5.669, 8.93, 16.953], [6.068, 1.267, 23.633], [6.068, 5.146, 22.159], [5.942, 0.178, 20.06], [0.502, 8.201, 19.276], [7.885, 4.015, 19.547], [4.416, 3.88, 16.085], [7.818, 9.282, 21.872], [6.068, 10.396, 22.163], [9.569, 8.954, 23.684], [6.069, 3.708, 23.687], [7.865, 0.753, 19.62], [4.316, 6.557, 21.673], [2.678, 5.259, 19.971], [8.367, 4.628, 17.681], [4.286, 4.657, 18.051], [6.192, 5.09, 20.001], [4.318, 4.03, 21.873], [4.318, 7.808, 23.26], [4.634, 2.098, 17.353], [5.222, 5.614, 15.547], [7.818, 2.56, 23.261], [6.639, 1.627, 16.903], [4.472, 6.16, 19.38], [4.318, 9.28, 21.874], [7.537, 10.367, 17.781], [9.719, 3.523, 16.387], [2.126, 9.028, 18.553], [9.57, 10.395, 22.161], [0.822, 9.282, 21.874], [2.568, 5.145, 22.16], [7.818, 4.032, 21.871], [5.909, 7.274, 18.119], [9.443, 5.218, 20.036], [4.135, 8.407, 15.794], [8.912, 7.514, 17.36], [0.511, 3.046, 17.842], [9.568, 1.263, 23.633], [0.817, 6.556, 21.676], [9.465, 9.438, 14.776], [6.799, 2.377, 18.82], [9.823, 3.192, 11.628], [8.608, 1.947, 16.328], [7.561, 0.502, 13.993], [7.106, 6.182, 16.697], [4.133, 10.039, 18.026], [9.928, 9.497, 16.873], [0.527, 6.688, 14.454], [2.22, 6.774, 16.048], [7.976, 2.723, 13.303], [3.953, 2.438, 14.581], [3.324, 0.323, 15.782], [8.284, 4.84, 15.051], [6.366, 4.733, 13.211], [4.942, 7.503, 14.067], [1.139, 0.724, 15.219], [8.732, 6.896, 13.77], [2.55, 2.452, 19.3]]}, "structure_after_r2SCAN": {"cell_angstrom": [10.5, 10.5, 29.0], "elements": "O O O O Si O O Si O O O Si O O Si O O Si O O O O O O O O O O Si O Si O Si O O Si O Si O O O O Si O Si O O Si O O Si Si Si O O Si O O O O O Si Si O Si Si O Si Si Si O O O O O O O O O O Hf Hf Hf Hf Hf O Hf O O Hf Hf O O O O O O O O Hf O O O Hf Hf O Hf O O Hf Hf O Hf O O Hf O O O O O O Hf O O Hf Hf Hf O O Hf Hf Hf O Hf O O O O O O O O O O Sr O Sr Lu O Lu O Lu O O Sr O O Lu O Sr O", "tags": "010000101011000010001100101101100111011101101010101010001111111000110110212121212221211122121222221122121221111222212111122112112111222211111221111111111111111111", "positions_angstrom": [[1.927, 1.31, 7.704], [6.378, 2.97, 15.197], [3.949, 4.829, 5.933], [0.362, 1.265, 5.583], [1.901, 1.433, 6.071], [4.692, 8.739, 5.449], [7.058, 7.848, 11.122], [2.369, 4.428, 6.063], [2.512, 4.243, 15.991], [0.579, 6.617, 7.507], [9.291, 5.713, 11.762], [5.302, 4.517, 11.856], [9.398, 4.539, 7.284], [5.057, 4.369, 8.134], [8.849, 8.543, 6.128], [2.846, 0.21, 5.557], [10.006, 7.659, 9.992], [0.757, 1.27, 8.82], [10.086, 7.746, 5.407], [2.122, 8.178, 5.928], [8.961, 9.132, 12.325], [1.272, 6.487, 11.587], [7.41, 8.107, 5.496], [7.438, 3.297, 8.509], [5.904, 3.656, 10.623], [5.612, 6.641, 6.742], [4.99, 7.773, 9.415], [2.993, 6.873, 13.609], [5.364, 5.053, 6.703], [0.064, 3.021, 14.344], [3.538, 2.333, 12.826], [6.166, 9.104, 7.567], [8.04, 3.655, 7.032], [1.93, 2.136, 12.73], [0.114, 5.108, 9.626], [9.73, 8.919, 9.002], [9.86, 1.13, 8.016], [10.282, 9.627, 13.276], [4.4, 1.192, 12.032], [0.779, 2.158, 10.075], [2.357, 2.89, 5.509], [8.468, 9.704, 9.744], [7.288, 3.726, 14.028], [6.804, 4.389, 6.222], [0.837, 1.676, 13.882], [1.598, 4.3, 7.518], [4.769, 9.087, 12.493], [5.981, 8.136, 6.259], [6.803, 10.436, 11.659], [1.528, 5.65, 5.308], [5.122, 10.315, 11.537], [9.491, 1.085, 6.429], [6.304, 4.244, 9.18], [8.904, 10.156, 5.977], [3.611, 9.394, 7.755], [0.962, 7.053, 5.989], [3.917, 3.818, 12.256], [0.531, 9.904, 9.043], [1.066, 8.735, 12.91], [10.277, 0.735, 12.935], [6.807, 5.781, 9.462], [7.848, 9.278, 11.138], [5.999, 6.916, 10.305], [8.875, 8.168, 7.703], [4.966, 9.235, 8.646], [0.256, 5.11, 8.022], [5.12, 6.099, 11.444], [10.372, 6.3, 10.754], [3.306, 9.262, 6.155], [1.503, 7.119, 13.068], [4.968, 10.267, 9.892], [8.444, 2.309, 6.209], [2.557, 6.233, 23.326], [3.147, 7.063, 18.037], [2.553, 0.984, 23.329], [2.591, 10.209, 19.728], [6.055, 8.673, 23.384], [5.975, -0.026, 15.474], [4.302, 1.023, 21.374], [0.765, 5.437, 17.312], [9.556, 4.862, 21.854], [4.305, 2.276, 22.958], [0.806, 7.525, 22.956], [2.171, 3.984, 18.051], [7.804, 7.526, 22.956], [9.627, 10.206, 19.726], [9.993, 6.337, 18.457], [9.181, 2.136, 19.341], [7.804, 1.026, 21.374], [0.805, 2.275, 22.957], [0.595, 1.277, 19.199], [2.556, 8.674, 23.388], [6.792, 7.665, 15.2], [0.807, 3.747, 21.568], [0.801, 1.025, 21.372], [2.556, 3.425, 23.386], [9.554, 6.23, 23.326], [7.802, 6.276, 21.371], [1.477, 8.445, 16.35], [4.18, 0.854, 19.092], [6.053, 6.232, 23.326], [9.555, 3.421, 23.379], [0.866, -0.004, 17.756], [2.558, 10.112, 21.859], [5.749, 8.759, 16.732], [6.055, 0.983, 23.329], [6.055, 4.862, 21.855], [5.928, -0.116, 19.752], [0.406, 8.006, 18.766], [7.869, 3.732, 19.301], [4.388, 3.67, 15.871], [7.805, 8.999, 21.568], [6.055, 10.112, 21.858], [9.556, 8.67, 23.38], [6.056, 3.424, 23.383], [7.85, 0.482, 19.335], [4.303, 6.273, 21.369], [2.642, 5.016, 19.696], [8.334, 4.409, 17.458], [4.274, 4.399, 17.827], [6.173, 4.823, 19.706], [4.305, 3.747, 21.569], [4.305, 7.524, 22.956], [4.637, 1.86, 17.089], [5.11, 5.449, 15.374], [7.806, 2.276, 22.957], [6.625, 1.446, 16.642], [4.458, 5.914, 19.127], [4.305, 8.997, 21.57], [7.544, 10.119, 17.48], [9.73, 3.39, 16.183], [2.166, 8.799, 18.225], [9.557, 10.112, 21.856], [0.809, 8.998, 21.57], [2.556, 4.862, 21.856], [7.805, 3.748, 21.567], [5.861, 7.084, 17.912], [9.453, 4.912, 19.76], [4.224, 8.2, 15.569], [8.862, 7.186, 17.063], [0.482, 2.803, 17.629], [9.555, 0.98, 23.329], [0.804, 6.273, 21.372], [9.571, 9.315, 14.695], [6.77, 2.116, 18.578], [9.927, 3.28, 11.623], [8.591, 1.834, 16.074], [7.755, 0.504, 13.869], [7.019, 5.934, 16.512], [4.139, 9.797, 17.722], [9.939, 9.17, 16.821], [0.638, 6.513, 14.29], [2.366, 6.569, 15.824], [7.964, 2.697, 13.04], [3.913, 2.288, 14.378], [3.409, 0.032, 15.388], [8.278, 4.713, 14.875], [6.319, 4.7, 13.105], [5.035, 7.34, 13.838], [1.263, 0.678, 14.996], [8.831, 6.878, 13.836], [2.546, 2.195, 19.032]]}, "run_times": ["melt and quench of 2 cells with the learned potential PET-MAD, 64 runs (162 atoms): 1,963 to 6,374 s each on 4 vCPUs (AMD EPYC, Intel Xeon).", "r²SCAN relaxation, 128 runs (162 atoms): 132 to 959 s each on 16 vCPUs (AMD EPYC, Intel Xeon).", "HSE06 single point, 4 runs (162 atoms): 443 to 1,154 s each on 16 vCPUs (AMD EPYC, Intel Xeon)."]}